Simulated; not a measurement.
{"formula": "Te2Se", "space_group": "R3m", "property": "piezoelectric response", "method": {"name": "r²SCAN+rVV10, from the Berry phases and stresses of strained cells, the Born charges and the vibrations at Γ, at 0 K, with the response to a field in r²SCAN", "program": "dft", "known_error": "In our tests of r²SCAN on three crystals like wurtzite, d₃₃ was 2 to 20% from the measured one, and a soft crystal's coefficients, or those whose electrons' and atoms' parts largely cancel, can be much further off."}, "notes": ["The coefficients are the independent ones of one domain, in Voigt's notation, with x along a and y in the plane of a and b. e is for a held strain, and d for a free crystal. Both change sign in the inverted crystal.", "The values leave out spin–orbit coupling.", "The remaining notes are on the crystal's structure and ground state.", "Without spin–orbit coupling, a narrow gap in r²SCAN+rVV10 of a compound of Sb, Te, Hg or Tl can be too wide as well as too narrow.", "With spin–orbit coupling a gap in r²SCAN+rVV10 is usually too narrow, so it needn't be nearer the real one than the gap without."], "caution": "Some of these results are doubtful; see the notes after them.", "values": {"largest_longitudinal_e_C_per_m2": 0.95, "largest_longitudinal_d_pC_per_N": 27.2, "largest_shear_d_pC_per_N": 53.5, "size_of_hydrostatic_d_pC_per_N": 13.2, "largest_longitudinal_g_mV_m_per_N": 119, "largest_thickness_coupling_k2_percent": 5.2, "largest_shear_thickness_coupling_k2_percent": 3.2, "largest_clamped_film_e31f_C_per_m2": 1.31, "largest_harvesting_figure_GPa": 1.5, "e_C_per_m2": {"e15": 0.16, "e22": -0.94, "e31": -0.13, "e33": -0.46}, "d_pC_per_N": {"d15": 32.3, "d22": -21.3, "d31": 1.0, "d33": -15.1}, "elastic_constants_GPa": {"C11": 68.6, "C12": 22.0, "C13": 14.1, "C33": 32.2, "C44": 6.8, "C14": -1.5}}, "structure": {"cell": {"a": 4.064, "c": 19.471}, "sites": [["Te", "3a", 0, 0, 0], ["Te", "3a", 0, 0, 0.237], ["Se", "3a", 0, 0, 0.4878]], "relaxed_in": "r²SCAN+rVV10", "starting_structure": "a calculated one from the Open Quantum Materials Database"}, "ground_state": {"method": "r²SCAN+rVV10", "program": "dft", "energy_above_hull_meV_per_atom": 61, "magnetic_order": "none"}, "notes_on_the_results": {"notes": ["The longitudinal e is largest in size along (x, y, z) = (0.00, −1.00, 0.06), at +0.95 C/m². Of that, +0.75 comes from the electrons with the atoms held, and +0.20 from the atoms' shifts, to which the vibration at 77 cm⁻¹ (65% Te and 35% Se, by kinetic energy) gives +0.42.", "A plate's most nearly longitudinal thickness vibration has a coupling k² of up to 5.2%, with the plate's normal along c. Along it, the static permittivity with the cell held is 13.6, and the stiffness against stretching is 32 GPa. A shear thickness vibration's k² is up to 3.2%, with the normal along a. Its motion is along (x, y, z) = (0.00, 1.00, −0.08), with an e of 0.93 C/m² in size and a stiffness at zero field of 23.4 GPa. The static permittivity along that normal is 127.", "In a film that its substrate holds in the plane, the transverse coefficient e₃₁,f, which is the charge on its faces for a stretch in the plane, is up to 1.31 C/m² in size, with the film's normal along (x, y, z) = (0.00, −1.00, 0.10). With that normal, e₃₁,f is −1.31 C/m² for a stretch along (x, y, z) = (1.00, 0.00, 0.00), against −0.30 for one across that. Of the −1.31, −1.14 comes from the electrons with the atoms held, and −0.17 from the atoms' shifts, to which the vibration at 77 cm⁻¹ (65% Te and 35% Se, by kinetic energy) gives −0.52. The harvesting figure e₃₁,f²/ε is up to 1.5 GPa, with the normal along (x, y, z) = (0.00, −0.99, 0.17), where e₃₁,f is 1.30 C/m² in size and the film's relative permittivity is 126.", "In size, the largest longitudinal d is 27.2 pC/N, along (x, y, z) = (0.00, −0.95, 0.31). The largest voltage coefficient g of a plate with electrodes on its faces, which is d over the free crystal's permittivity, both along its normal, is 119 mV m/N, along c. The largest shear coefficient of any cut is 53.5 pC/N in size, with the field along a, and the shear in a plane that contains the field. The hydrostatic coefficient, which is the polarisation that an equal pressure on all sides gives, is 13.2 pC/N in size. For a field along the polar axis, in whichever sense gives the larger result, the least of the three principal strain coefficients is −1.0 pC/N.", "A run warned that its k-mesh is coarse for the Berry phase, since the states at two neighbouring points overlap by only 0.72. So e and the figures that follow from it may be off, by an amount that we haven't tested.", "The remaining notes are on the crystal's structure and ground state.", "The crystal lies 61 meV per atom above another structure of this formula, one from our own calculations in space group C2, whose strongest bonds, judged by their lengths, form chains."]}, "run_times": {"this_property": ["r²SCAN+rVV10 finite-difference Γ-point phonons with their ground state (3 atoms, 256 k-points): 14 s on 16 vCPUs (AMD EPYC).", "r²SCAN DFPT permittivity and Born charges with their ground state (3 atoms, 256 k-points, 2,048-point k-mesh for the density and further k-points of its own for the field's response): 2.5 min on 4 vCPUs (AMD EPYC).", "r²SCAN+rVV10 single point with Berry-phase polarisation, 5 runs (3 atoms, 11×11×11 k-mesh): 17 to 42 s each on 4 vCPUs (AMD EPYC), summing to 2.9 min.", "Together these used 25 vCPU-minutes."]}}